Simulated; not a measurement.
{"formula": "Sr2RuGa2", "space_group": "C2/m", "property": "optical response and colour of a metal", "method": {"name": "r²SCAN", "program": "dft", "known_error": "In our tests on 21 metals, its reflectance near 633 nm missed the measured one by 4 percentage points in the median, but by 19 to 28 in copper, TiN and AuAl₂, and in an earlier test by 38 in VN."}, "notes": ["The spectrum is that of independent particles, without local fields or spin–orbit coupling. The free electrons' damping isn't calculated, but taken as 0.1 eV. The transitions between bands are smeared by 0.1 eV, and their lifetimes, which would smooth peaks and dips, are left out.", "A reflectance is a flat surface's at normal incidence, and the colour is that of its mirror reflection in daylight. They and ε are means over polarisations. The film is free-standing and has that mean ε, and the sunlight is AM1.5G. The sphere is far smaller than the wavelength, and a value for a range is a mean over photon energy.", "The lowest plasmon is taken as the first energy at which ε₁ rises through zero with an ε₂ under 2, or under 5 if that zero is sharp. The strongest peak of energy loss can lie far higher. Over 8 eV ε₁ often grazes zero, so the plasmon can be many eV wide, and another zero could have counted. Its energy hasn't been tested against measurement."], "values": {"unscreened_plasma_energy_of_free_electrons_eV": 2.63, "least_unscreened_plasma_energy_over_polarisations_eV": 1.66, "polarisation_of_plasmon_and_onset": "in the direction in which the crystal conducts best", "lowest_plasmon_eV": 11.67, "interband_onset_eV": null, "reflectance_percent": {"450 nm": 47, "550 nm": 51, "633 nm": 52, "650 nm": 52}, "permittivity_at_633_nm": {"ε1": -1.9, "ε2": 15}, "interband_ε2": {"0.5 eV": 46, "0.75 eV": 31, "1 eV": 24, "1.25 eV": 22, "1.5 eV": 18, "2 eV": 15, "3 eV": 7.8, "5 eV": 3.3}, "plasmonic_quality_−ε1/ε2_at_633_nm": 0.12, "colour_CIELAB": {"L*": 77, "a*": -1, "b*": 4, "C*": 4}, "sunlight_absorbed_by_an_opaque_piece_percent": 47, "daylight_through_a_10_nm_film_percent": 33, "width_of_hyperbolic_range_eV": 0.0, "absorption_of_a_small_sphere_in_water_um2_per_um3": {"400 to 700 nm": 23, "700 to 1350 nm": 7.1}, "mean_interband_ε2_from_800_to_2500_nm": 26}, "structure": {"cell": {"a": 11.622, "b": 4.477, "c": 11.434, "beta": 119.85}, "sites": [["Sr", "4i", 0.0012, 0, 0.1597], ["Sr", "4i", 0.1942, 0, 0.6131], ["Ru", "4i", 0.2908, 0, 0.1356], ["Ga", "4i", 0.3163, 0, 0.9296], ["Ga", "4i", 0.4881, 0, 0.3666]], "relaxed_in": "r²SCAN", "starting_structure": "a calculated one from the Alexandria database"}, "ground_state": {"method": "r²SCAN", "program": "dft", "energy_above_hull_meV_per_atom": 60, "magnetic_order": "none"}, "notes_on_the_results": {"notes": ["The free electrons' plasma energy is 2.63 eV (3.5 along b, 2.3 at 45° from c and 1.7 at 15° from a). The plasmon is given for light polarised in the direction in which the crystal conducts best. That polarisation's ε₁ first rises through zero at 4.53 eV, but with an ε₂ of 2.7 that is too damped to count as a plasmon. With such a loss a zero counts only if its width is under a fifth of its energy, and this one's width is 1.97 eV. The lowest zero that is sharp, or has little loss, is the plasmon at 11.67 eV.", "Up to 8 eV, the mean ε₂ of the transitions between bands has a local peak of 4.3 at 6.0 eV. For light polarised in the direction in which the crystal conducts best, the ε₂ of the transitions between bands is already over 1 at 0.3 eV, the lowest energy that is looked at, so no onset is given. A clear window, in which it stays under 1 just above the plasmon, is looked for only where the plasmon lies under 5 eV.", "At 633 nm, by axis, ε is −6.6 + 18i at 41° from c, −3.2 + 15i along b and 4.0 + 13i at 11° from a. Depending on the polarisation, the reflectance runs from 43 to 60%, a contrast of 17 points.", "Between 0.5 and 5 eV, a small sphere of it in water absorbs with its most prominent peak at 4.10 eV, where its cross-section for each volume is 79 μm² per μm³ and ε is −1.6 + 2.9i for the polarisation that absorbs most. The sphere's plasmon needs ε₁ near −3.5 and a small ε₂.", "From 0.3 eV, the lowest energy that is looked at, to 3.90 eV, ε₁ is negative for one polarisation and positive for another, and that is the widest of several such stretches. But to count as hyperbolic it has to be larger in size than ε₂ in both, and no such range is 0.05 eV wide. Within that stretch it comes nearest at 0.72 eV, where ε is −30 + 34i along b and 12 + 24i at 4° from a."]}, "run_times": {"this_property": ["r²SCAN single point with independent-particle optics (10 atoms, 288 k-points, 166 bands, k·p interpolation between the k-points): 55 s on 16 vCPUs (AMD EPYC)."]}}